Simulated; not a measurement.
{"series": "A free film of polar orthorhombic (Pca2₁) HfO2 with (011) faces, 8 layers of cations thick, at its crystal's own lattice, with n × (O replaced by 2 F) on each face of the cell", "what_changes": "the number n", "about": "These values are gathered from the members' own records, and the series may have further members that aren't given here. A pair of members is compared in the methods that have both. The methods disagree on it if two put it in opposite orders, each by more than any stated margin, and it's otherwise too close to tell if one is within that margin. Signs are counted likewise. A percentage is null where the mean size is within the margin. Agreement between methods doesn't show that they're right.", "quantities": [{"quantity": "the film's energy over the compound's usual crystal, against free HF and H2O at 0 K, in meV per cation", "methods_and_checks": ["Single points, in VASP unless another code is named, on r²SCAN+rVV10 structures that the learned potential PET-MAD searched, at 0 K with static nuclei. One-shot HSE06 is HSE06's energy and levels on r²SCAN+rVV10's orbitals, without self-consistency. It hasn't been checked against measurements. A search with twice the effort, from another seed, found a lower form, by over 0.02 J/m², in 3 of 34 films with an ending or moved ions that keep their phase. The largest gain was 0.09 J/m², or 8% of their mean surface energy. The records give the forms so found, but a film with no such start may have missed as much."], "members": [{"member": "n = 1", "note": "A film that we count as having left this phase is 0.05 J/m² lower in r²SCAN+rVV10. Its faces have over 11 μC/cm² of uncancelled charge. The bare film that its change counts from is only metastable, 0.36 J/m² over one that has left the phase, in r²SCAN+rVV10.", "r²SCAN+rVV10": 281.6, "r²SCAN": 225.7, "PBEsol": 218.2, "LDA": 246.8, "one-shot HSE06": 208.6}, {"member": "n = 2", "note": "Its faces have over 11 μC/cm² of uncancelled charge. The bare film that its change counts from is only metastable, 0.36 J/m² over one that has left the phase, in r²SCAN+rVV10.", "r²SCAN+rVV10": 29.5, "r²SCAN": -17.0, "PBEsol": 7.6, "LDA": 3.2, "one-shot HSE06": -6.6}, {"member": "n = 3", "note": "A film that we count as having left this phase is 0.02 J/m² lower in r²SCAN+rVV10. Its faces have over 11 μC/cm² of uncancelled charge. It lies on another cut of the crystal than the one that breaks the fewest bonds, on which it ended higher or left its phase. Its cut leaves part of a rumpled layer on each face, so each of its layers here joins parts of two. Like films may lie on either cut, and a difference between them can be mainly due to that. The bare film that its change counts from lies on another cut of the crystal, so that change includes rearranging the film from one cut to the other. The bare film that its change counts from is only metastable, 0.36 J/m² over one that has left the phase, in r²SCAN+rVV10.", "r²SCAN+rVV10": -159.2, "r²SCAN": -198.7, "PBEsol": -140.7, "LDA": -182.4, "one-shot HSE06": -156.7}], "agreement": {"margin": 3.0, "all methods": {"on_each_member's_sign": {"agree": 2, "disagree": 1}, "on_each_pair's_order": {"agree": 3, "disagree": 0}}, "r²SCAN against r²SCAN+rVV10": {"on_each_member's_sign": {"agree": 2, "disagree": 1}, "on_each_pair's_order": {"agree": 3, "disagree": 0}, "mean_difference": -47.3, "mean_absolute_difference_as_percent_of_the_mean_size": 30.2, "mean_absolute_difference_in_changes_between_members_as_percent_of_their_mean_size": 3.7}, "PBEsol against r²SCAN+rVV10": {"on_each_member's_sign": {"agree": 3, "disagree": 0}, "on_each_pair's_order": {"agree": 3, "disagree": 0}, "mean_difference": -22.3, "mean_absolute_difference_as_percent_of_the_mean_size": 22.1, "mean_absolute_difference_in_changes_between_members_as_percent_of_their_mean_size": 18.6}, "LDA against r²SCAN+rVV10": {"on_each_member's_sign": {"agree": 3, "disagree": 0}, "on_each_pair's_order": {"agree": 3, "disagree": 0}, "mean_difference": -28.1, "mean_absolute_difference_as_percent_of_the_mean_size": 17.9, "mean_absolute_difference_in_changes_between_members_as_percent_of_their_mean_size": 2.6}, "one-shot HSE06 against r²SCAN+rVV10": {"on_each_member's_sign": {"agree": 2, "disagree": 1}, "on_each_pair's_order": {"agree": 3, "disagree": 0}, "mean_difference": -35.5, "mean_absolute_difference_as_percent_of_the_mean_size": 23.7, "mean_absolute_difference_in_changes_between_members_as_percent_of_their_mean_size": 17.1}}}, {"quantity": "the film's gap, in eV", "methods_and_checks": ["Single points, in VASP unless another code is named, on r²SCAN+rVV10 structures that the learned potential PET-MAD searched, at 0 K with static nuclei. One-shot HSE06 is HSE06's energy and levels on r²SCAN+rVV10's orbitals, without self-consistency. The crystals' ionisation energies in HSE06, one-shot or self-consistent, against 9 from photoemission on oxides and GaN: 7% off on average (our mark is 10%), and 3 are too large in size; the changes between them are 71% off (mark 50%), and 24 of 27 go the right way. This missed our marks. A search with twice the effort, from another seed, found a lower form, by over 0.02 J/m², in 3 of 34 films with an ending or moved ions that keep their phase. The largest gain was 0.09 J/m², or 8% of their mean surface energy. The records give the forms so found, but a film with no such start may have missed as much. One-shot gaps are wider than self-consistent ones by 10% in TiO2, 32% in CeO2, and within 5% of them in our other compounds that had both."], "members": [{"member": "n = 1", "note": "A film that we count as having left this phase is 0.05 J/m² lower in r²SCAN+rVV10. Its faces have over 11 μC/cm² of uncancelled charge. The bare film that its change counts from is only metastable, 0.36 J/m² over one that has left the phase, in r²SCAN+rVV10.", "r²SCAN+rVV10": 3.88, "one-shot HSE06": 5.11}, {"member": "n = 2", "note": "Its faces have over 11 μC/cm² of uncancelled charge. The bare film that its change counts from is only metastable, 0.36 J/m² over one that has left the phase, in r²SCAN+rVV10.", "r²SCAN+rVV10": 3.53, "one-shot HSE06": 4.83}, {"member": "n = 3", "note": "A film that we count as having left this phase is 0.02 J/m² lower in r²SCAN+rVV10. Its faces have over 11 μC/cm² of uncancelled charge. It lies on another cut of the crystal than the one that breaks the fewest bonds, on which it ended higher or left its phase. Its cut leaves part of a rumpled layer on each face, so each of its layers here joins parts of two. Like films may lie on either cut, and a difference between them can be mainly due to that. The bare film that its change counts from lies on another cut of the crystal, so that change includes rearranging the film from one cut to the other. The bare film that its change counts from is only metastable, 0.36 J/m² over one that has left the phase, in r²SCAN+rVV10.", "r²SCAN+rVV10": 4.04, "one-shot HSE06": 5.34}], "agreement": {"margin": 0.05, "one-shot HSE06 against r²SCAN+rVV10": {"on_each_member's_sign": {"agree": 3, "disagree": 0}, "on_each_pair's_order": {"agree": 3, "disagree": 0}, "mean_difference": 1.28, "mean_absolute_difference_as_percent_of_the_mean_size": 33.4, "mean_absolute_difference_in_changes_between_members_as_percent_of_their_mean_size": 13.7}}}, {"quantity": "the energy of the change from the bare film, against free HF and H2O at 0 K, in eV for each (O replaced by 2 F)", "methods_and_checks": ["Single points, in VASP unless another code is named, on r²SCAN+rVV10 structures that the learned potential PET-MAD searched, at 0 K with static nuclei. One-shot HSE06 is HSE06's energy and levels on r²SCAN+rVV10's orbitals, without self-consistency. It hasn't been checked against measurements. A search with twice the effort, from another seed, found a lower form, by over 0.02 J/m², in 3 of 34 films with an ending or moved ions that keep their phase. The largest gain was 0.09 J/m², or 8% of their mean surface energy. The records give the forms so found, but a film with no such start may have missed as much."], "members": [{"member": "n = 1", "note": "A film that we count as having left this phase is 0.05 J/m² lower in r²SCAN+rVV10. Its faces have over 11 μC/cm² of uncancelled charge. The bare film that its change counts from is only metastable, 0.36 J/m² over one that has left the phase, in r²SCAN+rVV10.", "r²SCAN+rVV10": -3.103, "r²SCAN": -3.064, "PBEsol": -2.798, "LDA": -3.003, "one-shot HSE06": -2.918}, {"member": "n = 2", "note": "Its faces have over 11 μC/cm² of uncancelled charge. The bare film that its change counts from is only metastable, 0.36 J/m² over one that has left the phase, in r²SCAN+rVV10.", "r²SCAN+rVV10": -2.56, "r²SCAN": -2.503, "PBEsol": -2.242, "LDA": -2.476, "one-shot HSE06": -2.32}, {"member": "n = 3", "note": "A film that we count as having left this phase is 0.02 J/m² lower in r²SCAN+rVV10. Its faces have over 11 μC/cm² of uncancelled charge. It lies on another cut of the crystal than the one that breaks the fewest bonds, on which it ended higher or left its phase. Its cut leaves part of a rumpled layer on each face, so each of its layers here joins parts of two. Like films may lie on either cut, and a difference between them can be mainly due to that. The bare film that its change counts from lies on another cut of the crystal, so that change includes rearranging the film from one cut to the other. The bare film that its change counts from is only metastable, 0.36 J/m² over one that has left the phase, in r²SCAN+rVV10.", "r²SCAN+rVV10": -2.21, "r²SCAN": -2.153, "PBEsol": -1.89, "LDA": -2.146, "one-shot HSE06": -1.947}], "agreement": {"margin": 0.03, "all methods": {"on_each_member's_sign": {"agree": 3, "disagree": 0}, "on_each_pair's_order": {"agree": 3, "disagree": 0}}, "r²SCAN against r²SCAN+rVV10": {"on_each_member's_sign": {"agree": 3, "disagree": 0}, "on_each_pair's_order": {"agree": 3, "disagree": 0}, "mean_difference": 0.051, "mean_absolute_difference_as_percent_of_the_mean_size": 1.9, "mean_absolute_difference_in_changes_between_members_as_percent_of_their_mean_size": 2.0}, "PBEsol against r²SCAN+rVV10": {"on_each_member's_sign": {"agree": 3, "disagree": 0}, "on_each_pair's_order": {"agree": 3, "disagree": 0}, "mean_difference": 0.314, "mean_absolute_difference_as_percent_of_the_mean_size": 12.0, "mean_absolute_difference_in_changes_between_members_as_percent_of_their_mean_size": 1.7}, "LDA against r²SCAN+rVV10": {"on_each_member's_sign": {"agree": 3, "disagree": 0}, "on_each_pair's_order": {"agree": 3, "disagree": 0}, "mean_difference": 0.0827, "mean_absolute_difference_as_percent_of_the_mean_size": 3.2, "mean_absolute_difference_in_changes_between_members_as_percent_of_their_mean_size": 4.0}, "one-shot HSE06 against r²SCAN+rVV10": {"on_each_member's_sign": {"agree": 3, "disagree": 0}, "on_each_pair's_order": {"agree": 3, "disagree": 0}, "mean_difference": 0.229, "mean_absolute_difference_as_percent_of_the_mean_size": 8.7, "mean_absolute_difference_in_changes_between_members_as_percent_of_their_mean_size": 8.7}}}, {"quantity": "the vacuum's level beside the polarisation's negative face, over that beside its positive one, in eV", "methods_and_checks": ["Single points, in VASP unless another code is named, on r²SCAN+rVV10 structures that the learned potential PET-MAD searched, at 0 K with static nuclei. One-shot HSE06 is HSE06's energy and levels on r²SCAN+rVV10's orbitals, without self-consistency. It hasn't been checked against measurements. A search with twice the effort, from another seed, found a lower form, by over 0.02 J/m², in 3 of 34 films with an ending or moved ions that keep their phase. The largest gain was 0.09 J/m², or 8% of their mean surface energy. The records give the forms so found, but a film with no such start may have missed as much."], "members": [{"member": "n = 1", "note": "A film that we count as having left this phase is 0.05 J/m² lower in r²SCAN+rVV10. Its faces have over 11 μC/cm² of uncancelled charge. The bare film that its change counts from is only metastable, 0.36 J/m² over one that has left the phase, in r²SCAN+rVV10.", "r²SCAN+rVV10": 1.32, "r²SCAN": 1.32, "PBEsol": 1.18, "LDA": 1.17}, {"member": "n = 2", "note": "Its faces have over 11 μC/cm² of uncancelled charge. The bare film that its change counts from is only metastable, 0.36 J/m² over one that has left the phase, in r²SCAN+rVV10.", "r²SCAN+rVV10": 1.94, "r²SCAN": 1.94, "PBEsol": 1.74, "LDA": 1.73}, {"member": "n = 3", "note": "A film that we count as having left this phase is 0.02 J/m² lower in r²SCAN+rVV10. Its faces have over 11 μC/cm² of uncancelled charge. It lies on another cut of the crystal than the one that breaks the fewest bonds, on which it ended higher or left its phase. Its cut leaves part of a rumpled layer on each face, so each of its layers here joins parts of two. Like films may lie on either cut, and a difference between them can be mainly due to that. The bare film that its change counts from lies on another cut of the crystal, so that change includes rearranging the film from one cut to the other. The bare film that its change counts from is only metastable, 0.36 J/m² over one that has left the phase, in r²SCAN+rVV10.", "r²SCAN+rVV10": 1.57, "r²SCAN": 1.57, "PBEsol": 1.42, "LDA": 1.4}], "agreement": {"margin": 0.05, "all methods": {"on_each_member's_sign": {"agree": 3, "disagree": 0}, "on_each_pair's_order": {"agree": 3, "disagree": 0}}, "r²SCAN against r²SCAN+rVV10": {"on_each_member's_sign": {"agree": 3, "disagree": 0}, "on_each_pair's_order": {"agree": 3, "disagree": 0}, "mean_difference": 0.0, "mean_absolute_difference_as_percent_of_the_mean_size": 0.0, "mean_absolute_difference_in_changes_between_members_as_percent_of_their_mean_size": 0.0}, "PBEsol against r²SCAN+rVV10": {"on_each_member's_sign": {"agree": 3, "disagree": 0}, "on_each_pair's_order": {"agree": 3, "disagree": 0}, "mean_difference": -0.163, "mean_absolute_difference_as_percent_of_the_mean_size": 10.1, "mean_absolute_difference_in_changes_between_members_as_percent_of_their_mean_size": 9.7}, "LDA against r²SCAN+rVV10": {"on_each_member's_sign": {"agree": 3, "disagree": 0}, "on_each_pair's_order": {"agree": 3, "disagree": 0}, "mean_difference": -0.177, "mean_absolute_difference_as_percent_of_the_mean_size": 11.0, "mean_absolute_difference_in_changes_between_members_as_percent_of_their_mean_size": 9.7}}}, {"quantity": "the polar shift in the film's middle, as a percentage of the crystal's", "methods_and_checks": ["Single points, in VASP unless another code is named, on r²SCAN+rVV10 structures that the learned potential PET-MAD searched, at 0 K with static nuclei. One-shot HSE06 is HSE06's energy and levels on r²SCAN+rVV10's orbitals, without self-consistency. It hasn't been checked against measurements. A search with twice the effort, from another seed, found a lower form, by over 0.02 J/m², in 3 of 34 films with an ending or moved ions that keep their phase. The largest gain was 0.09 J/m², or 8% of their mean surface energy. The records give the forms so found, but a film with no such start may have missed as much."], "members": [{"member": "n = 1", "note": "A film that we count as having left this phase is 0.05 J/m² lower in r²SCAN+rVV10. Its faces have over 11 μC/cm² of uncancelled charge. The bare film that its change counts from is only metastable, 0.36 J/m² over one that has left the phase, in r²SCAN+rVV10.", "r²SCAN+rVV10": 43.0}, {"member": "n = 2", "note": "Its faces have over 11 μC/cm² of uncancelled charge. The bare film that its change counts from is only metastable, 0.36 J/m² over one that has left the phase, in r²SCAN+rVV10.", "r²SCAN+rVV10": 64.0}, {"member": "n = 3", "note": "A film that we count as having left this phase is 0.02 J/m² lower in r²SCAN+rVV10. Its faces have over 11 μC/cm² of uncancelled charge. It lies on another cut of the crystal than the one that breaks the fewest bonds, on which it ended higher or left its phase. Its cut leaves part of a rumpled layer on each face, so each of its layers here joins parts of two. Like films may lie on either cut, and a difference between them can be mainly due to that. The bare film that its change counts from lies on another cut of the crystal, so that change includes rearranging the film from one cut to the other. The bare film that its change counts from is only metastable, 0.36 J/m² over one that has left the phase, in r²SCAN+rVV10.", "r²SCAN+rVV10": 44.0}]}]}